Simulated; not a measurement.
{"formula": "ZnNi2O3(O2)", "space_group": "C2/m", "property": "magnetic moments under pressure", "method": {"name": "r²SCAN+U (U = 2.4 eV on Ni), from cells of slightly less and more volume with the shape and atoms relaxed, at 0 K", "program": "dft", "known_error": "In our tests of r²SCAN on three strongly magnetic metals, the net moment's fall with pressure was within 12% of the measured one in two of them, but three times too small in YFe₂, and in 29 crystals whose d ln m/d ln V was 1 or more, another meta-GGA found no magnetic order in half, and typically differed by a factor of two in the rest."}, "notes": ["The remaining notes are on the crystal's structure and ground state.", "The crystal's O₂ or O₃ groups have unpaired electrons, which r²SCAN+U spreads into a band. The superoxides of K, Rb and Cs are really insulators (Kováčik et al., 2012, arXiv:1206.1423), and this crystal may well be one too.", "r²SCAN+U can choose the wrong magnetic order, or give one to a crystal that really has none."], "caution": "The crystal's structure or ground state is in some doubt; see the notes after the results.", "values": {"log_moment_slope_with_log_volume": null, "hydrostatic_bulk_modulus_GPa": null}, "structure": {"cell": {"a": 10.781, "b": 3.811, "c": 10.431, "beta": 105.19}, "sites": [["Zn", "4i", 0.0955, 0, 0.2144], ["Ni", "4i", 0.2573, 0, 0.6006], ["Ni", "4i", 0.2656, 0, 0.9083], ["O", "4i", 0.0902, 0, 0.6461], ["O", "4i", 0.0938, 0, 0.7738], ["O", "4i", 0.1991, 0, 0.0634], ["O", "4i", 0.212, 0, 0.4089], ["O", "4i", 0.3659, 0, 0.7822]], "relaxed_in": "r²SCAN+U (U = 2.4 eV on Ni)", "starting_structure": "a calculated one from the Alexandria database"}, "ground_state": {"method": "r²SCAN+U", "program": "dft", "energy_above_hull_meV_per_atom": 217, "magnetic_order": "antiferromagnetic", "kind_of_order_is_decided_in_this_method": false}, "notes_on_the_results": {"notes": ["Under pressure the stress doesn't follow the strain smoothly, as happens near a transition, so the numbers that follow may be far off, and don't count as results. With 2% less and more volume (steps of 0.02 in ln V), and the shape and atoms relaxed, in the same magnetic order, the pressure changes by +0.22 and −0.51 GPa, which is a bulk modulus of 18.5 GPa. Each 1% of volume changes a by 0.25%, b by 0.04% and c by 0.21%, and the angles too. The integral of the spin density's size, which is 0.57 μB per atom, changes by −0.17% when squeezed and by +0.21% when stretched, so d ln m/d ln V is 0.10.", "The remaining notes are on the crystal's structure and ground state.", "The magnetic order is undecided, since the lowest states are too close to rank with confidence."]}, "run_times": {"this_property": ["r²SCAN+U relaxation in a fixed cell, 9 runs (32 atoms, 210 k-points, spin-polarised): from 82 s (4 steps) to 2.1 min (5 steps) on 16 vCPUs (AMD EPYC), summing to 15 min."]}}